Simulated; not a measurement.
{"formula": "SnPO3F", "space_group": "P2_1/c", "property": "pair of antisites", "of": {"defect": "F and O on each other's sites", "charge": 0}, "method": {"name": "r²SCAN+rVV10 supercell, relaxed in a fixed cell", "program": "dft", "known_error": "It wasn't checked against measurement; in our tests larger cells changed it by up to 0.52 eV, and may change it by more where the two atoms aren't neighbours or leave their sites."}, "notes": ["Two nearby atoms of unlike elements, from among F and O, were exchanged in a supercell of 96 atoms that repeats every 10.3 Å, and all atoms were relaxed in the fixed cell.", "Only the neutral defect was calculated, though in a crystal with a gap a charged one may cost less.", "An element's sites are numbered in the order in which the structure lists them.", "The values leave out spin–orbit coupling.", "The remaining notes are on the crystal's structure and ground state.", "The gap in r²SCAN+rVV10 is typically 20 to 30% too narrow, by our tests."], "values": {"energy_to_exchange_two_nearby_atoms_eV": 0.75}, "structure": {"cell": {"a": 4.623, "b": 12.443, "c": 6.099, "beta": 98.1}, "sites": [["Sn", "4e", 0.0289, 0.1249, 0.2655], ["P", "4e", 0.4029, 0.6483, 0.8419], ["O", "4e", 0.2132, 0.7302, 0.7071], ["O", "4e", 0.2401, 0.5752, 0.9829], ["O", "4e", 0.3138, 0.1948, 0.5387], ["F", "4e", 0.4998, 0.5718, 0.6614]], "relaxed_in": "r²SCAN+rVV10", "starting_structure": "a calculated one from the Materials Project"}, "ground_state": {"method": "r²SCAN+rVV10", "program": "dft", "energy_above_hull_meV_per_atom": 0, "magnetic_order": "none"}, "notes_on_the_results": {"notes": ["The cheapest pair is F–O2 (2.44 Å), whose exchange takes 0.75 eV.", "The mean distance to the atoms that were nearest to each site goes from 1.57 to 1.48 Å with O on F's site (1 P) and from 1.52 to 1.62 Å with F on O2's site (1 P). The distances that shorten by 0.4 Å or more, to under 3.6 Å, are 1 O–Sn from 3.03 to 2.39 Å and 1 P–Sn from 3.97 to 3.48 Å.", "The crystal's gap in r²SCAN+rVV10 is 3.68 eV, and the swap leaves no level deep in it, and no free electrons or holes.", "A learned potential (PET-OMat) gave DFT its first guesses, and found no other low minimum by pushing the atoms around this pair, leaving aside any in which it goes back. Also relaxed: F–O1 (2.41 Å), 0.06 eV higher; F–O3 (2.45 Å), 0.23 eV higher. The relaxation kept any symmetry that the pair has, which may be all that stops its atoms from going back."]}, "run_times": {"this_property": ["The learned potential PET-OMat, relaxations of a supercell with an antisite pair (96 atoms, 3 defect positions): 2.3 min on 16 vCPUs (Intel Xeon).", "r²SCAN+rVV10 relaxation in a fixed cell, 4 runs (96 atoms, 6 k-points): from 38 s (6 steps) to 58 s (8 steps) on 16 vCPUs (AMD EPYC), summing to 3.1 min.", "r²SCAN+rVV10 single point, 9 runs: from 10 s (24 atoms, 64 k-points) to 51 s (96 atoms, 16 k-points) on 16 vCPUs (AMD EPYC), summing to 6.0 min.", "r²SCAN+rVV10 single point (24 atoms, 24 k-points): 16 s on 4 vCPUs (AMD EPYC).", "Together these used 3.1 vCPU-hours.", "Its runs, timed or not, include those on the perfect crystal."]}}